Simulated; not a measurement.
{"fragment": "SiH3Cl", "formula": "SiH3Cl", "covered_by": "Pt*, 28 in the cell, or 17.7 a nm²", "face": "PtSi(011)", "about": "Part of a network of reactions for the thermal atomic layer deposition of PtSi on itself. The slab was cut from the crystal at rev-vdW-DF2's lattice (a = 5.657, b = 3.626, c = 5.967 Å), and is 8.2 Å thick, with its lowest 50% of atoms held and Si outermost. In rev-vdW-DF2 it had the lowest surface energy of 37 endings of 9 low-index faces that aren't polar, each in its smallest cell, at chemical potentials midway between those of the film's equilibria with its two neighbouring solids. In rev-vdW-DF2's tests of this slab with Cl, CO and an adatom, a finer k-mesh than the energies' moved an energy of adsorption by up to 0.02 eV (1.4%), and more held layers by 0.11 eV (9.7%), where the percentages are of those energies' mean size.", "method": "Plane-wave PAW DFT in our DFT code. rev-vdW-DF2 made the structures and vibrations, from starts that learned potentials proposed, and r²SCAN+rVV10, optB88-vdW and RPBE are single points on those structures. optB88-vdW is close kin to rev-vdW-DF2, so their agreement shows little. RPBE has no dispersion, so it binds large fragments too weakly, to the slab and to each other. A star marks what is adsorbed. Energies are electronic, with no zero-point energy unless they say so. PET-MAD ran with D3 dispersion. The slab is Pt48Si48, with its lowest 48 atoms held, in a cell of 1.58 nm² by 27.5 Å, with a dipole correction. Its k-mesh is 2×2 shifted for structures and 2×2 shifted for energies, which are extrapolated from a Gaussian smearing of 0.2 eV. Each energy had a search for lower electronic states. rev-vdW-DF2's also tested for a magnet, and the other methods have spin only where it found one. In a bond or a structure the slab's atoms are marked (s) and the layer's (l), and z is from the slab's highest atom under the layer alone. Atoms count as bonded within 1.22 times the sum of their covalent radii plus 0.1 Å, and hollows of different stacking aren't told apart. Wavenumbers are with the slab held still, so by the reduced mass the stretch of a bond to one of its atoms is too low, by up to about half where that atom is much the lighter. The layer is held still too, so the stretch of a heavy atom's bond to one of its light atoms can be several times too low. The layer serves as the surface. Its atoms stay near their places in the lowest arrangement found in which all touch the slab, and none of the slab's moves by over about 1.8 Å. Each energy is taken against that layer alone. Whatever the equation names is added to the whole layer. Whether such a layer would form, or last at a process's temperature, isn't tested here.", "the_layer_alone_in_rev-vdW-DF2": {"copies_by_their_bonds": {"Pt to 1 Si": 14, "Pt to 1 Pt and 2 Si": 4, "Pt to 2 Pt and 1 Si": 4, "Pt to 1 Pt and 1 Si": 4, "Pt to 3 Pt and 2 Si": 2}, "contacts_of_bonding_length_between_copies": {"Pt–Pt": 84}, "it_rebuilds_the_face": "It moves atoms of the slab by up to about 1.1 Å."}, "known_errors": ["Against 9 binding energies of H, O and small molecules on Ru, Rh and Ir, derived from measurements, the mean absolute error was 0.33 eV (29% of the mean size) in rev-vdW-DF2, 0.49 (43%) in r²SCAN+rVV10, 0.33 (29%) in optB88-vdW and 0.29 (25%) in RPBE. In rev-vdW-DF2, all of them were too strong. RPBE's error is mostly that of NH₃ and two alkanes, which it binds too weakly or not at all. In rev-vdW-DF2, 7 differences between them of over 0.2 eV (0.61 on average) were 25% off, and 100% had the right sign. So rev-vdW-DF2 missed our pass mark (0.2 eV and 25%, with differences under 50% off and 85% right in sign). Trends between faces are barely tested. No measured case had a halogen, a precursor or a large ligand, or was on Mo or a compound.", "That check is of clean faces. Among spectators only two values were checked, water's binding among O on Ru and CO's barrier to burning among O on Rh (with 0.44 of a layer, against the measured 0.5), and the mean absolute error was 0.18 eV (20% of the mean size) in rev-vdW-DF2, 0.33 (37%) in r²SCAN+rVV10, 0.18 (21%) in optB88-vdW and 0.27 (30%) in RPBE. These are too few for a pass.", "A lower arrangement may exist. A fragment that is no step's reactant has seldom had such a start.", "Of 161 random states and tops on covered faces, a search twice as long from another seed found one lower by over 0.1 eV for 29 (18%), by 1.12 eV at most, and only a higher one for 25. It found one for 1 of the 2 that had none.", "In 14 random cases with no spin in the narrower cells, VASP's r²SCAN+rVV10 gave the saddles' heights over their two ends within 0.008 eV of this program's on average (1.0% of their mean size), and 0.04 eV at worst."], "search": "The learned potential PET-MAD relaxed 40 starts, and then 16 changes to the lowest. The starts brought the free molecule down onto the layer, so a lower form may lie behind a barrier. Another learned potential relaxed the lowest again, with more starts. DFT relaxed 5 of the proposed structures.", "reaction": "SiH3Cl(g) → SiH3Cl*", "its_energy_eV": {"covered": {"rev-vdW-DF2": -0.56, "r²SCAN+rVV10": -0.68, "optB88-vdW": -0.64, "RPBE": 0.21, "range": "0.89 eV, 170% of their mean size (0.12 eV without RPBE)", "signs": "differ, but only by RPBE's"}, "clean": {"rev-vdW-DF2": -0.32, "r²SCAN+rVV10": -0.35, "optB88-vdW": -0.4, "RPBE": 0.19}}, "rise_from_the_clean_face_eV": {"rev-vdW-DF2": -0.24, "r²SCAN+rVV10": -0.33, "optB88-vdW": -0.24, "RPBE": 0.02, "range": "0.35 eV, 169% of their mean size (0.09 eV without RPBE)", "signs": "too near zero to tell"}, "in_rev-vdW-DF2": {"bonded": "H to 1 Pt", "bonded_on_the_clean_face": "no bond to the slab", "bonds_to_the_slab_Å": {"H4–Pt(l)": [1.98]}, "own_bonds_Å": {"Si1–H2": 1.49, "Si1–H3": 1.49, "Si1–H4": 1.53, "Si1–Cl5": 2.08}, "bader_charge_e": 0.06, "bader_charges_e": {"Si1": 2.62, "H2": -0.63, "H3": -0.63, "H4": -0.57, "Cl5": -0.73}, "work_function_eV": {"the_layer_alone": 5.58, "with_it": 5.27}, "wavenumbers_cm-1": "29 38 60 66 112 231 493 581 614 818 862 883 1830 2152 2185", "structure_Å": "Si1 0.00 0.00 4.42; H2 0.41 -0.01 5.85; H3 -0.96 1.09 4.10; H4 1.25 0.11 3.54; Cl5 -0.92 -1.83 4.03; Pt(l) 2.19 0.13 1.80"}, "notes": ["SiH3Cl* is bound differently on the clean face (no bond to the slab), so the two faces' values are of unlike states."], "doubts": ["Some of these results are doubtful; see the notes after them."], "notes_on_the_results": {"doubts": ["In rev-vdW-DF2 3 of 5 starts of SiH3Cl* didn't stay as they were. The lowest of those became SiHCl* + 2 H*, 1.88 eV below the given state, which may be short-lived.", "On PET-MAD 36 of 40 starts of SiH3Cl* broke up, so it may split as it lands. Its state is only the lowest that stayed whole."]}, "run_times": ["a search for a fragment's layers with the learned potential PET-MAD (128 atoms): 9,086 s on 16 vCPUs (AMD EPYC).", "anneals by molecular dynamics, and relaxations with a learned potential, and not DFT (124 atoms): 121 s on one shared H100.", "relaxations with a learned potential, and not DFT, 2 runs (124 to 129 atoms): 1 to 28 s each on one shared H100.", "rev-vdW-DF2 relaxation of a slab in our DFT code, 9 runs (124 to 129 atoms): 258 to 1,466 s each on 16 vCPUs (AMD EPYC, Intel Xeon).", "rev-vdW-DF2 single point on a slab in our DFT code, with a search for lower electronic states, 5 runs (124 to 129 atoms): 82 to 1,051 s each on 16 vCPUs (AMD EPYC, Intel Xeon).", "a search for a fragment's poses with the learned potential PET-MAD (129 atoms): 561 s on 16 vCPUs (Intel Xeon).", "r²SCAN+rVV10 single point on a slab in our DFT code, with a search for lower electronic states, 2 runs (124 to 129 atoms): 225 to 641 s each on 16 vCPUs (AMD EPYC, Intel Xeon).", "optB88-vdW single point on a slab in our DFT code, with a search for lower electronic states, 2 runs (124 to 129 atoms): 140 to 150 s each on 16 vCPUs (Intel Xeon).", "RPBE single point on a slab in our DFT code, with a search for lower electronic states, 2 runs (124 to 129 atoms): 66 to 167 s each on 16 vCPUs (Intel Xeon).", "rev-vdW-DF2 force constants of an adsorbate by finite differences in our DFT code (129 atoms): 1,799 s on 16 vCPUs (Intel Xeon)."]}